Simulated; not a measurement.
{"formula": "Y2Pt4AlSi3", "space_group": "P-4m2", "property": "orbital make-up of the electronic states", "method": {"name": "r²SCAN, with Löwdin's projections of the states", "program": "our DFT code", "known_error": "In our tests on 61 crystals, our DFT code and VASP agreed within 0.05 eV on a centre and 1 point on a share nine times in ten, but another choice of orbitals often changes a share by 10 to 60% of itself, and typically moves a centre by 0.1 eV, or by 0.3 for an early metal's d and 0.7 for a metal's p."}, "notes": ["Our DFT code projects the states on free atoms' orbitals, made orthogonal by Löwdin's method, and our own script averages over energy, so counts and shares are approximate.", "A shell's centre is the mean energy of the middle 80% of its filled states, over all its element's atoms, and its marks are the means around their 10% and 90% points. Its count includes its share of the bonds, so a formally empty shell has one too.", "Energies are from the Fermi level, and states are counted down to −12 eV, or −17 for Y 4d, Al 3p and Si 3p. A shell may have gaps between its marks, so its centre is a mean and needn't be a level. Weight in a distant band can pull a mark far out, and the centre too.", "Densities of states are of both spins, and are converged to about 5%, except beside narrow peaks and in dips. Those at the Fermi level are averaged over about 0.1 eV, so beside a steep edge they take in its tail.", "The rest of the states lies in shells that aren't named, such as most elements' outer s, or in no orbital, as between the atoms. Most metals' empty p shells aren't projected on, so their neighbours' counts and shares take in part of that weight.", "The d shell of Y is wide enough to take in part of the neighbours' states, so its weight in the filled states and at the Fermi level can be too high.", "These states are calculated without spin–orbit coupling, which would split Pt 5d."], "values": {"filled_shells": {"Y 4d": {"electrons_per_atom": 2.1, "centre_eV": -2.87, "lower_mark_eV": -7.8, "upper_mark_eV": -0.3}, "Pt 5d": {"electrons_per_atom": 9.0, "centre_eV": -4.44, "lower_mark_eV": -6.4, "upper_mark_eV": -2.3}, "Al 3p": {"electrons_per_atom": 2.2, "centre_eV": -3.99, "lower_mark_eV": -9.1, "upper_mark_eV": -0.6}, "Si 3p": {"electrons_per_atom": 2.9, "centre_eV": -4.28, "lower_mark_eV": -7.1, "upper_mark_eV": -0.8}}, "states_at_the_fermi_level_per_eV_per_atom": 0.49, "mean_states_per_eV_per_atom_in_ranges_from_the_fermi_level": {"−1.5 to 0 eV": 0.47, "−0.3 to 0 eV": 0.52, "0 to 0.3 eV": 0.46, "0 to 1.5 eV": 0.34}, "shares_at_the_fermi_level_percent": {"Pt 5d": 30, "Y 4d": 29, "Si 3p": 22, "Al 3p": 7, "the rest": 11}, "states_at_the_fermi_level_per_eV_per_atom_of_its_element": {"Y 4d": 0.71, "Pt 5d": 0.36, "Al 3p": 0.35, "Si 3p": 0.36}}, "structure": {"cell": {"a": 4.151, "c": 10.083}, "sites": [["Y", "2g", 0, 0.5, 0.2492], ["Pt", "1a", 0, 0, 0], ["Pt", "1b", 0.5, 0.5, 0], ["Pt", "2g", 0, 0.5, 0.6342], ["Al", "1c", 0.5, 0.5, 0.5], ["Si", "1d", 0, 0, 0.5], ["Si", "2g", 0, 0.5, 0.868]], "relaxed_in": "r²SCAN", "starting_structure": "a calculated one from the Alexandria database"}, "ground_state": {"method": "r²SCAN", "program": "our DFT code", "energy_above_hull_meV_per_atom": 0, "magnetic_order": "none"}, "notes_on_the_results": {"notes": ["Within 1.5 eV of the Fermi level the density of states, per eV and atom and averaged over about 0.1 eV, is highest (0.64) at −0.90 eV. It stays above half of that from −2.18 to +0.62 eV, which reaches beyond those 1.5 eV. Within 1.5 eV of the Fermi level it is lowest (0.26) at +0.95 eV."]}, "run_times": {"this_property": ["Our DFT code, r²SCAN single point with density of states (10 atoms, 324 k-points, 1,792-point k-mesh for the density of states): 27 s on 16 vCPUs (AMD EPYC)."]}}